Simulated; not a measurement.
{"formula": "Zr2GeAs3", "space_group": "P-4m2", "property": "Bader charges", "method": {"name": "r²SCAN, with Bader's analysis of the density", "program": "our DFT code", "known_error": "In our tests on over 100 crystals, our DFT code's and VASP's mean charges of an element differed by 0.01 e in the median, and by about 0.3 e at most, in perchlorates, where our DFT code's match a calculation with all the electrons."}, "notes": ["Sites are numbered by element in the order of the structure's list, and are given only where an element's atoms differ by 0.05 e or more.", "A Bader charge is not an oxidation state: in a salt it's usually smaller, and in an alloy it also counts how the atoms share the space.", "Our own script averages the atoms' charges, and gives any maximum of the density on a bond between two like atoms of a non-metal or metalloid to those atoms.", "Electrons between the atoms, as in an electride, count as an atom's unless the density has a maximum there."], "structure": {"cell": {"a": 3.717, "c": 8.277}, "sites": [["Zr", "2g", 0, 0.5, 0.2685], ["Ge", "1a", 0, 0, 0], ["As", "1b", 0.5, 0.5, 0], ["As", "2g", 0, 0.5, 0.6169]], "relaxed_in": "r²SCAN", "starting_structure": "a calculated one, made by putting other elements into a structure from the Materials Project or the Crystallography Open Database and relaxing it with the learned potential PET-OMat"}, "values": {"mean_charges_e": {"Zr": 1.68, "Ge": -0.33, "As": -1.01}, "charges_of_unlike_sites_e": {"As1": -0.82, "As2": -1.1}, "mean_basin_volumes_Å3": {"Zr": 13.8, "Ge": 18.4, "As": 22.8}}, "ground_state": {"method": "r²SCAN", "program": "our DFT code", "energy_above_hull_meV_per_atom": 29, "magnetic_order": "none"}, "run_times": {"this_property": ["Our DFT code, r²SCAN single point with Bader charges (6 atoms, 768 k-points): 23 s on 4 vCPUs (AMD EPYC)."]}}